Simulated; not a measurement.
{"material": "amorphous SiO₂/largely crystalline HfO₂ with an oxide layer of 50% Ge and 50% In", "family": "dipole layers between amorphous silica and largely crystalline hafnia", "design": {"dopant": "In", "codopant": "Ge", "share": 50}, "added_cations_1e14_per_cm2": {"Ge": 3.63, "In": 3.63}, "method": "Learned potentials made this structure. NEP89 quenched the two films, and PET-MAD relaxed them, and then, with every mass set to 25 u, melted the middle of the stack at 5000 K, held it at 3200 K for 4.5 ps, cooled it to 1400 K in 9 ps and then to 100 K, and relaxed it. r²SCAN at 500 eV (PAW, Γ point, dipole correction) then relaxed it for up to 12 steps, towards 0.12 eV/Å. Atoms tagged 0 stayed where the potentials put them, and those tagged 2 moved as one body. The undoped stacks' and crystalline oxides' values were calculated beforehand in the DFT code, with the same PAW files. A threshold shift is the vacuum step of a blank, which is the same stack with a layer of HfO₂, less this stack's.", "check_against_measurements": "This method missed its check: for six elements, differences between mean shifts were 0.32 V off, where 0.25 was allowed and predicting no change gives 0.44. That supports a large change's direction, and not its size. The other quantities are unchecked. No measured shift was compared for Ge. No measured shift was compared for In.", "limits": "There is no silicon channel, gate metal or fixed charge, and the layer was put at the interface by hand. The potentials have no explicit long-range electrostatics. PET-MAD's energies favour large dipoles more than r²SCAN's do, so it probably exaggerates differences between layers. The slab's free faces can set its gap. The melt's height is fixed by an assumed volume for each oxide, which the added thickness mostly repeats.", "note": "This is one small glass. Its step scatters from glass to glass by 0.6 to 1.2 V, depending on the layer, so only the mean of many is a prediction. A state's shares are as the DFT code divides it among the atoms, and another division would give other shares.", "zero_of_the_shifts": "The blank only adds HfO₂ to HfO₂, which should shift nothing, yet its vacuum step lies 0.26 ± 0.05 V from that of the stack with no layer, for an unknown cause. So the zero of these shifts is unsure by about that much, and those from the blank were mostly more negative than the measured ones. This layer's mean shift is negative from the blank and positive from the stack with no layer, so the calculation doesn't show which way it moves a threshold.", "threshold_shift_of_all_cells_V": {"mean": -0.031, "standard_error": 0.067, "cells": 126, "mean_from_the_stack_with_no_layer": 0.234}, "r2SCAN": {"vacuum_step_hafnia_less_silica_eV": -2.516, "slab_gap_eV": 3.086, "highest_filled_state_shares": {"O": 0.96, "Si": 0.01, "Hf": 0.01, "Ge": 0.01, "In": 0.01}, "lowest_empty_state_shares": {"O": 0.54, "Si": 0.01, "Hf": 0.06, "Ge": 0.06, "In": 0.34}, "threshold_shift_V": 0.592, "largest_force_left_eV_per_angstrom": 0.105, "dopants": {"Ge": {"effective_coordination_number": 4.05, "oxygen_bond_angstrom": 1.766, "share_of_its_oxygens_on_Si": 0.24, "share_of_its_oxygens_on_Hf": 0.41}, "In": {"effective_coordination_number": 4.53, "oxygen_bond_angstrom": 2.124, "share_of_its_oxygens_on_Si": 0.17, "share_of_its_oxygens_on_Hf": 0.5}}, "Si_O_Si_bridges": 44, "oxygens_on_one_Si": 9, "O_O_bonds": 0}, "structure_from_the_learned_potentials": {"cell_angstrom": [10.5, 10.5, 29.0], "elements": "O O O O O Si O Si O O O O Si O Si O Si O Si O O O O Si O Si Si Si O Si O O O Si O Si Si O Si Si O O Si O O Si O Si O O O O O O O Si Si O O O O Si O O O O O O Si O O Si O O O O Hf O Hf Hf Hf Hf O O O O O O O Hf O O O O O O Hf O Hf Hf O O O O O O Hf O O O O Hf O Hf O O O Hf O Hf O O O O Hf O O O O O Hf Hf Hf O O Hf Hf O O Hf O Hf Hf Hf Ge O O In In O O In Ge O O O O O Ge O O O O In O Ge", "tags": "1110100010101001100111111110100100011111110100100011001110100000010000101121112222212122212111212212111121221121212122222211221222121111121121121111111111111111111111", "positions_angstrom": [[4.241, 1.83, 10.212], [3.387, 6.975, 14.053], [3.466, 6.138, 11.709], [7.817, 4.798, 7.939], [0.074, 4.176, 12.025], [1.522, 1.25, 6.188], [5.402, 3.393, 7.682], [4.64, 0.647, 6.319], [8.764, 10.454, 11.959], [2.52, 8.545, 5.368], [4.18, 4.707, 9.699], [1.077, 5.396, 6.668], [4.547, 0.436, 9.451], [9.558, 6.74, 7.9], [8.636, 4.002, 6.782], [9.61, 0.975, 9.459], [3.4, 7.522, 12.549], [3.071, 0.876, 6.074], [10.462, 2.067, 8.541], [2.22, 7.781, 9.816], [2.001, 8.315, 12.349], [7.685, 6.847, 9.674], [0.323, 1.479, 11.738], [9.863, 5.474, 11.386], [0.054, 3.242, 14.955], [1.141, 8.11, 10.996], [5.902, 9.378, 11.814], [1.106, 8.886, 6.085], [5.992, 5.882, 11.363], [4.436, 5.568, 5.687], [0.708, 10.421, 5.625], [0.702, 2.994, 9.66], [4.964, 9.688, 5.685], [10.241, 6.297, 6.48], [1.336, 2.779, 5.582], [9.359, 1.624, 18.833], [4.606, 5.121, 11.2], [4.685, 3.568, 15.041], [3.855, 2.428, 11.687], [9.977, 0.329, 10.956], [4.566, 8.564, 12.221], [9.467, 4.959, 9.905], [2.011, 4.146, 6.214], [0.295, 9.446, 10.677], [1.316, 8.785, 7.712], [4.153, 4.334, 8.166], [2.386, 3.08, 11.655], [5.995, 3.208, 6.157], [0.04, 7.7, 5.702], [4.352, 5.691, 7.307], [0.277, 6.782, 11.229], [7.67, 1.622, 14.112], [7.597, 3.036, 6.052], [9.241, 5.176, 5.813], [3.131, 10.141, 9.341], [0.846, 2.938, 11.269], [7.316, 6.761, 11.253], [9.753, 3.099, 7.523], [6.386, 10.339, 13.021], [5.626, 4.54, 5.292], [3.855, 8.33, 7.607], [4.02, 8.399, 5.977], [4.667, 7.1, 5.241], [5.421, 1.825, 5.553], [1.115, 1.322, 7.733], [5.614, 10.1, 10.365], [2.792, 3.655, 7.568], [5.012, 0.698, 7.903], [2.661, 8.774, 8.629], [3.067, 4.83, 5.173], [4.808, 3.723, 11.99], [8.626, 5.834, 8.868], [6.724, 3.088, 16.772], [7.656, 5.409, 18.326], [2.262, 2.016, 23.826], [5.511, 5.776, 16.544], [4.045, 9.391, 19.695], [5.76, 0.247, 20.162], [7.512, 8.414, 23.399], [2.26, 5.827, 22.304], [0.511, 8.415, 23.402], [0.512, 3.163, 23.401], [7.512, 6.94, 22.011], [9.081, 0.363, 20.038], [0.511, 9.665, 21.817], [2.352, 0.283, 20.158], [0.512, 1.692, 22.011], [5.762, 7.268, 23.825], [0.512, 4.415, 21.819], [6.552, 9.317, 16.272], [9.259, 9.708, 23.772], [2.129, 8.584, 16.387], [2.225, 5.679, 20.179], [5.804, 8.166, 19.953], [9.26, 2.016, 23.825], [7.354, 7.886, 17.841], [4.012, 8.413, 23.402], [7.51, 1.691, 22.011], [5.893, 1.573, 18.028], [5.761, 5.827, 22.303], [9.328, 5.526, 20.193], [9.493, 1.99, 17.111], [5.786, 5.452, 20.161], [4.952, 8.355, 15.747], [2.261, 7.267, 23.827], [9.695, 3.033, 19.647], [5.76, 0.578, 22.301], [9.261, 7.266, 23.827], [2.25, 3.03, 19.859], [4.116, 7.857, 18.24], [4.009, 4.413, 21.82], [0.36, 9.544, 19.652], [7.511, 9.664, 21.815], [2.354, 6.809, 18.371], [4.009, 9.663, 21.818], [3.884, 5.342, 18.393], [2.259, 9.708, 23.775], [2.26, 0.578, 22.302], [0.511, 6.941, 22.012], [9.261, 0.579, 22.3], [5.761, 2.018, 23.826], [5.76, 4.459, 23.777], [0.407, 0.867, 18.682], [5.771, 2.98, 19.719], [7.511, 3.163, 23.402], [4.011, 1.691, 22.012], [0.433, 5.917, 18.235], [4.011, 6.94, 22.015], [7.509, 4.414, 21.818], [2.258, 4.458, 23.778], [5.757, 6.581, 18.452], [9.261, 5.828, 22.302], [7.344, 9.405, 19.709], [1.665, 0.962, 16.421], [4.071, 0.246, 18.227], [2.452, 1.478, 18.44], [4.076, 3.986, 19.804], [9.261, 4.457, 23.775], [5.71, 0.653, 16.054], [0.651, 4.424, 19.695], [5.762, 9.709, 23.775], [7.593, 3.986, 19.739], [9.14, 6.898, 18.548], [4.011, 3.163, 23.403], [3.388, 7.627, 15.637], [10.258, 8.687, 17.795], [8.498, 6.01, 12.09], [8.542, 3.019, 15.303], [5.514, 1.493, 14.179], [10.001, 0.161, 14.518], [1.529, 3.371, 17.418], [0.428, 9.654, 15.993], [6.135, 4.404, 15.708], [7.473, 4.638, 14.669], [7.11, 10.368, 17.95], [7.078, 8.267, 11.714], [9.151, 8.259, 19.999], [7.752, 2.099, 18.858], [8.356, 0.0, 13.694], [4.023, 1.361, 12.858], [7.879, 9.225, 14.878], [2.03, 8.39, 19.58], [4.046, 2.741, 17.916], [3.369, 4.24, 16.509], [2.639, 6.16, 16.38], [0.582, 2.344, 16.299]]}, "structure_after_r2SCAN": {"cell_angstrom": [10.5, 10.5, 29.0], "elements": "O O O O O Si O Si O O O O Si O Si O Si O Si O O O O Si O Si Si Si O Si O O O Si O Si Si O Si Si O O Si O O Si O Si O O O O O O O Si Si O O O O Si O O O O O O Si O O Si O O O O Hf O Hf Hf Hf Hf O O O O O O O Hf O O O O O O Hf O Hf Hf O O O O O O Hf O O O O Hf O Hf O O O Hf O Hf O O O O Hf O O O O O Hf Hf Hf O O Hf Hf O O Hf O Hf Hf Hf Ge O O In In O O In Ge O O O O O Ge O O O O In O Ge", "tags": "1110100010101001100111111110100100011111110100100011001110100000010000101121112222212122212111212212111121221121212122222211221222121111121121121111111111111111111111", "positions_angstrom": [[4.209, 1.822, 10.232], [3.514, 7.081, 14.049], [3.475, 6.149, 11.732], [7.817, 4.798, 7.939], [0.031, 4.14, 12.022], [1.522, 1.25, 6.188], [5.402, 3.393, 7.682], [4.64, 0.647, 6.319], [8.808, 10.469, 11.959], [2.52, 8.545, 5.368], [4.175, 4.717, 9.701], [1.077, 5.396, 6.668], [4.549, 0.445, 9.449], [9.558, 6.74, 7.9], [8.636, 4.002, 6.782], [9.613, 0.975, 9.46], [3.435, 7.56, 12.523], [3.071, 0.876, 6.074], [10.462, 2.067, 8.541], [2.228, 7.76, 9.808], [2.022, 8.33, 12.337], [7.671, 6.838, 9.669], [0.383, 1.448, 11.715], [9.865, 5.47, 11.39], [0.23, 3.398, 14.983], [1.156, 8.091, 10.991], [5.931, 9.42, 11.794], [1.106, 8.886, 6.085], [5.987, 5.902, 11.378], [4.436, 5.568, 5.687], [0.708, 10.421, 5.625], [0.702, 2.994, 9.66], [4.964, 9.688, 5.685], [10.241, 6.297, 6.48], [1.336, 2.779, 5.582], [9.502, 1.768, 18.852], [4.606, 5.131, 11.199], [4.863, 3.629, 15.004], [3.843, 2.442, 11.7], [10.014, 0.316, 10.933], [4.576, 8.614, 12.154], [9.483, 4.977, 9.901], [2.011, 4.146, 6.214], [0.297, 9.416, 10.657], [1.316, 8.785, 7.712], [4.153, 4.334, 8.166], [2.381, 3.116, 11.672], [5.995, 3.208, 6.157], [0.04, 7.7, 5.702], [4.352, 5.691, 7.307], [0.311, 6.76, 11.27], [7.713, 1.718, 14.047], [7.597, 3.036, 6.052], [9.241, 5.176, 5.813], [3.143, 10.126, 9.362], [0.852, 2.932, 11.265], [7.312, 6.778, 11.248], [9.753, 3.099, 7.523], [6.405, 10.387, 13.004], [5.626, 4.54, 5.292], [3.855, 8.33, 7.607], [4.02, 8.399, 5.977], [4.667, 7.1, 5.241], [5.421, 1.825, 5.553], [1.115, 1.322, 7.733], [5.657, 10.146, 10.347], [2.792, 3.655, 7.568], [5.012, 0.698, 7.903], [2.661, 8.774, 8.629], [3.067, 4.83, 5.173], [4.815, 3.728, 11.98], [8.626, 5.834, 8.868], [6.916, 3.103, 16.698], [7.797, 5.522, 18.332], [2.411, 2.135, 23.839], [5.596, 5.703, 16.596], [4.195, 9.529, 19.711], [5.913, 0.357, 20.197], [7.66, 8.533, 23.412], [2.409, 5.946, 22.317], [0.66, 8.534, 23.415], [0.661, 3.282, 23.414], [7.661, 7.06, 22.024], [9.215, 0.5, 20.047], [0.66, 9.784, 21.83], [2.511, 0.413, 20.17], [0.661, 1.811, 22.025], [5.911, 7.388, 23.838], [0.661, 4.534, 21.832], [6.674, 9.401, 16.271], [9.408, 9.827, 23.786], [2.285, 8.83, 16.271], [2.349, 5.808, 20.206], [5.978, 8.279, 19.948], [9.409, 2.135, 23.838], [7.492, 7.984, 17.808], [4.161, 8.533, 23.416], [7.659, 1.81, 22.024], [6.05, 1.702, 17.981], [5.91, 5.946, 22.316], [9.469, 5.661, 20.2], [9.659, 2.143, 17.141], [5.935, 5.579, 20.17], [5.118, 8.33, 15.821], [2.41, 7.386, 23.841], [9.82, 3.178, 19.681], [5.909, 0.697, 22.314], [9.41, 7.386, 23.84], [2.414, 3.158, 19.899], [4.247, 7.994, 18.292], [4.158, 4.532, 21.833], [0.502, 9.682, 19.645], [7.66, 9.784, 21.828], [2.489, 6.942, 18.416], [4.158, 9.783, 21.831], [4.009, 5.494, 18.446], [2.408, 9.828, 23.789], [2.409, 0.698, 22.315], [0.66, 7.061, 22.025], [9.41, 0.698, 22.313], [5.91, 2.137, 23.839], [5.909, 4.578, 23.791], [0.563, 1.039, 18.752], [5.918, 3.111, 19.694], [7.66, 3.282, 23.415], [4.16, 1.81, 22.026], [0.573, 6.066, 18.253], [4.16, 7.059, 22.028], [7.658, 4.533, 21.831], [2.407, 4.577, 23.791], [5.891, 6.7, 18.45], [9.41, 5.947, 22.316], [7.487, 9.542, 19.716], [1.796, 1.153, 16.472], [4.224, 0.393, 18.258], [2.608, 1.625, 18.458], [4.233, 4.115, 19.823], [9.41, 4.576, 23.788], [5.786, 0.701, 16.036], [0.806, 4.54, 19.688], [5.91, 9.828, 23.788], [7.746, 4.112, 19.753], [9.281, 7.021, 18.552], [4.16, 3.282, 23.416], [3.49, 7.772, 15.614], [10.423, 8.86, 17.793], [8.498, 6.022, 12.074], [8.723, 3.037, 15.21], [5.554, 1.55, 14.154], [10.023, 0.36, 14.55], [1.672, 3.578, 17.509], [0.553, 9.862, 15.97], [6.329, 4.439, 15.665], [7.706, 4.755, 14.706], [7.226, 10.48, 17.948], [7.093, 8.29, 11.71], [9.294, 8.393, 19.992], [7.895, 2.227, 18.86], [8.412, 0.095, 13.677], [4.002, 1.407, 12.903], [7.965, 9.318, 14.846], [2.16, 8.531, 19.601], [4.193, 2.888, 17.894], [3.604, 4.432, 16.51], [2.772, 6.333, 16.42], [0.746, 2.568, 16.373]]}, "run_times": ["melt and quench of 2 cells with the learned potential PET-MAD, 64 runs (166 atoms): 2,093 to 8,731 s each on 4 vCPUs (AMD EPYC, Intel Xeon).", "r²SCAN relaxation, 128 runs (166 atoms): 123 to 1,197 s each on 16 vCPUs (AMD EPYC, Intel Xeon).", "HSE06 single point, 4 runs (166 atoms): 577 to 977 s each on 16 vCPUs (AMD EPYC, Intel Xeon)."]}